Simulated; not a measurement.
{"formula": "NdCu9Al2", "space_group": "I4_1/amd", "property": "relaxed structure and formation energy", "method": {"name": "r²SCAN", "program": "our DFT code", "known_error": "On compounds of trivalent lanthanides with 4f in the core in our tests, it missed measured volumes by 1.5% and five formation enthalpies by 0.1 eV per atom on average. Its competing phases and elements may have used any of our builds. Put on one zero, their energies agreed within 0.13 meV per atom in nine of ten, but about one magnetic run in fifty ended in another state."}, "notes": ["A learned potential took the relaxation's first steps, and DFT finished it. No distortion of lower symmetry was looked for, except any that an order of spins or orbitals brings, so the crystal may be unstable against one.", "The hull is built from a list of measured and predicted phases of these elements, in the same method. Most of those were relaxed by a learned potential and then loosely by DFT, which in a few left the potential's cell as it was.", "The states at the Fermi level are averaged over about 0.1 eV.", "A label such as Cu1 counts that element's sites, in the structure's order.", "The formation energy is relative to double hcp Nd, fcc Cu and fcc Al.", "Our list of phases has no other structure of this formula, so none was compared.", "Nd is calculated as trivalent, with its 4f electrons held in the core, so their moment and levels are left out. Its PAW file is pslibrary's, regenerated with an added f projector that was set by agreement with VASP.", "Holding 4f in the core leaves false steps in formation energy from one lanthanide to the next. The energy above the hull mostly cancels these steps. A frozen 4f shell overstates the lanthanides' contraction."], "values": {"formation_energy_eV_per_atom": -0.203, "energy_above_hull_meV_per_atom": 17, "band_gap_eV": 0.0, "states_at_fermi_level_per_eV_per_atom": 0.5, "unenhanced_sommerfeld_coefficient_mJ_per_K2_per_mol_of_atoms": 1.18, "density_g_per_cm3": 7.68, "volume_Å3_per_atom": 13.87, "magnetic_order_without_4f_moments": "none", "dimensions_of_bonding": 3, "is_polar": false, "nearest_neighbours_Å": {"Cu–Al": 2.46, "Nd–Cu": 3.17}, "neighbours": {"Nd": "18 Cu (8 at 3.17, 8 at 3.21 and 2 at 3.29 Å) and 4 Al at 3.52 Å", "Cu1": "4 Al at 2.65 Å, 8 Cu at 2.74 Å and 2 Nd at 3.29 Å", "Cu2": "2 Al at 2.46 and 2.49 Å, 8 Cu at 2.48 to 2.80 Å and 2 Nd at 3.17 and 3.21 Å", "Al": "10 Cu (4 at 2.46, 4 at 2.49 and 2 at 2.65 Å) and 2 Nd at 3.52 Å"}, "shortest_distances_of_other_pairs_Å": {"Al–Al": 3.92}, "lowest_mixture_of_other_formulas": [{"formula": "Cu5Al", "space_group": "P-62m", "share_of_atoms": 0.5, "formation_energy_eV_per_atom": -0.137, "structure_is_from": "Alexandria"}, {"formula": "NdCu4Al", "space_group": "Cmmm", "share_of_atoms": 0.5, "formation_energy_eV_per_atom": -0.303, "structure_is_by_analogy": true}], "energy_above_that_mixture_meV_per_atom": 17}, "structure": {"origin_choice": 2, "cell": {"a": 10.058, "c": 6.582}, "sites": [["Nd", "4a", 0, 0.75, 0.125], ["Cu", "4b", 0, 0.25, 0.375], ["Cu", "32i", 0.1234, 0.0414, 0.1834], ["Al", "8d", 0, 0, 0.5]], "relaxed_in": "r²SCAN", "before_relaxation": {"source": "a calculated one from the Materials Project", "space_group": "I4_1/amd", "origin_choice": 2, "cell": {"a": 10.063, "c": 6.573}, "sites": [["Nd", "4a", 0, 0.75, 0.125], ["Cu", "4b", 0, 0.25, 0.375], ["Cu", "32i", 0.1235, 0.0418, 0.1832], ["Al", "8d", 0, 0, 0.5]]}}, "notes_on_the_results": {"notes": ["The relaxed crystal is itself among the listed phases, one from the Materials Project, and the Materials Project or the COD lists a sample in its space group.", "No lower state came from starting with parallel spins."]}, "run_times": {"relaxation_and_ground_state": ["The learned potential PET-OMat, first guess at the structure, which DFT may not use (24 atoms): 10 s on 4 vCPUs (AMD EPYC).", "Our DFT code, r²SCAN single point, 2 runs (24 atoms): 20 s (96 k-points, light settings) and 27 s (32 k-points, spin-polarised) on 4 vCPUs (AMD EPYC).", "Our DFT code, r²SCAN single point, 3 runs (24 atoms): from 11 s (96 k-points, spin-polarised, light settings) to 12 s (256 k-points) on 16 vCPUs (AMD EPYC), summing to 35 s.", "Our DFT code, r²SCAN relaxation (24 atoms, 108 k-points, 5 steps): 15 s on 16 vCPUs (AMD EPYC).", "Our DFT code, r²SCAN single point with band energies (24 atoms, 160 k-points, bands at 81 k-points): 29 s on 16 vCPUs (Intel Xeon).", "Together these used 25 vCPU-minutes."]}}